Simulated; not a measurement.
{"formula": "Y2Pd5Ga", "space_group": "I4mm", "property": "electric field gradients and quadrupole couplings", "method": {"name": "r²SCAN", "program": "our DFT code", "known_error": "In our tests on 74 crystals, 83 quadrupole couplings of various elements lay typically 10% from the measured ones, and within 25% four times in five, though small ones can be far off."}, "notes": ["The gradients are for atoms at rest. Vzz is the tensor's principal value of largest size. A coupling is the size of eQVzz/h, for the isotope's tabulated quadrupole moment Q (Stone, IAEA, INDC(NDS)-0833, 2021). A site's number counts its element's sites in the structure's order."], "caution": "Some of these results are doubtful; see the notes after them.", "values": {"sites": {"Y": {"Vzz_1e21_V_per_m2": 2.88, "asymmetry": 0.25}, "Pd1": {"Vzz_1e21_V_per_m2": -9.32, "asymmetry": 0.0, "isotope": "105Pd", "quadrupole_coupling_size_MHz": 149, "highest_NQR_line_MHz": 44.6}, "Pd2": {"Vzz_1e21_V_per_m2": -8.92, "asymmetry": 0.44, "isotope": "105Pd", "quadrupole_coupling_size_MHz": 142, "highest_NQR_line_MHz": 41.2}, "Ga": {"Vzz_1e21_V_per_m2": 3.1, "asymmetry": 0.0, "Vzz_axis": "along c", "isotope": "69Ga", "quadrupole_coupling_size_MHz": 12.8, "highest_NQR_line_MHz": 6.41}}}, "structure": {"cell": {"a": 5.869, "c": 8.308}, "sites": [["Y", "4b", 0, 0.5, 0], ["Pd", "2a", 0, 0, 0.0016], ["Pd", "8c", 0.2383, 0.2383, 0.2567], ["Ga", "2a", 0, 0, 0.6024]], "relaxed_in": "r²SCAN", "starting_structure": "a calculated one from the Alexandria database"}, "ground_state": {"method": "r²SCAN", "program": "our DFT code", "energy_above_hull_meV_per_atom": 98, "magnetic_order": "none"}, "notes_on_the_results": {"notes": ["By Löwdin's projections, Ga's p orbital along the axis of Vzz holds 0.82 electrons, and the two across it 0.80 each on average. These counts move charge from anions to cations, so they compare only between sites with like neighbours, and to about 0.03 electron. In our tests an imbalance of under 0.2 electron followed the gradient poorly.", "The gradient at Pd1 and Pd2 is what is left of large parts that cancel. In our repeats of gradients over 0.3 × 10²¹ V/m² that passed our other checks, our DFT code's and VASP's sizes differed by over a quarter at 3 of 36 sites of Pd and 12 of 55 of Pt.", "At Y, Pd1 and Pd2, a coarser mesh of k-points may change the gradient by up to a quarter, or by 0.04 × 10²¹ V/m² where it is small."]}, "run_times": {"this_property": ["Our DFT code, r²SCAN single point with electric field gradients (8 atoms, 14×14×14 k-mesh): 17 s on 16 vCPUs (AMD EPYC).", "Our DFT code, r²SCAN single point with electric field gradients (8 atoms, 11×11×11 k-mesh): 58 s on 4 vCPUs (Intel Xeon).", "Our DFT code, r²SCAN single point (8 atoms, 600 k-points): 44 s on 4 vCPUs (Intel Xeon).", "Together these used 11 vCPU-minutes."]}}